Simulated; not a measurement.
{"formula": "CsTi3Bi5", "space_group": "P6/mmm", "property": "relaxed structure and ground state", "method": {"name": "r²SCAN+rVV10", "program": "dft", "spin_orbit_shift_from": {"band gap": "r²SCAN+rVV10+SOC", "formation energy": "r²SCAN+rVV10+SOC"}, "in_general": "The crystal is relaxed with density functional theory in a plane-wave PAW code, using r²SCAN+rVV10, with spin. That is r²SCAN, a meta-GGA functional, with the nonlocal rVV10 term for dispersion forces. DFT starts from a learned potential's guess (PET-MAD or PET-OMat) where that lies near the starting structure, and from the starting structure too where the guess goes far. A few collinear magnetic orders are tried wherever a moment survives, and the relaxation keeps the starting symmetry unless such an order lowers it. All this is at 0 K, for perfectly ordered crystals, without zero-point energy, spin–orbit coupling or a Hubbard U."}, "structure": {"cell": {"a": 5.782, "c": 9.396}, "sites": [["Cs", "1a", 0, 0, 0], ["Ti", "3g", 0.5, 0, 0.5], ["Bi", "1b", 0, 0, 0.5], ["Bi", "4h", "1/3", "2/3", 0.2419]], "relaxed_in": "r²SCAN+rVV10", "starting_structure": "a calculated one from the Open Quantum Materials Database", "before_relaxation": {"space_group": "P6/mmm", "cell": {"a": 5.799, "c": 9.372}, "sites": [["Cs", "1a", 0, 0, 0], ["Ti", "3g", 0.5, 0, 0.5], ["Bi", "1b", 0, 0, 0.5], ["Bi", "4h", "1/3", "2/3", 0.2387]]}}, "values": {"volume_Å3_per_atom": 30.23, "density_g_per_cm3": 8.07, "formation_energy_eV_per_atom": -0.393, "cohesive_energy_eV_per_atom": 3.53, "band_gap_eV": 0.0, "formation_energy_with_spin_orbit_eV_per_atom": -0.376, "band_gap_with_spin_orbit_eV": 0.0, "magnetic_order": "none"}, "notes_on_the_results": {"notes": ["Relaxed CsTi₃Bi₅: space group P6/mmm, 9 atoms in the primitive cell, 30.23 Å³ per atom, 8.07 g/cm³", "Neighbours: Cs has 14 Bi (12 at 4.04 and 2 at 4.70 Å). Ti has 4 Ti at 2.89 Å and 6 Bi (2 at 2.89 and 4 at 2.94 Å). Bi1 has 6 Ti at 2.89 Å, 12 Bi at 4.13 Å and 2 Cs at 4.70 Å. Bi2 has 3 Ti at 2.94 Å, 3 Bi at 3.34 Å and 3 Cs at 4.04 Å.", "Formation energy: −0.393 eV per atom, from bcc Cs (space group Im-3m), ω-Ti (space group P6/mmm, lower in r²SCAN+rVV10 than its usual form) and rhombohedral Bi (space group R-3m).", "Magnetism: no moments. No lower state came from starting with parallel or opposed spins.", "Band gap (r²SCAN+rVV10): none, so it is a metal. The density of states at the Fermi level, averaged over about 0.1 eV, is 0.51 per eV per atom.", "In r²SCAN+rVV10 it is a metal with spin–orbit coupling and without it. The coupling raises the density of states at the Fermi level by 0.09 per eV per atom, to 0.60.", "In r²SCAN+rVV10 the coupling raises the formation energy by 0.017 eV per atom, to −0.376."]}, "run_times": {"this_calculation": ["The learned potential PET-MAD, first guess at the structure, which DFT may not use (9 atoms): 19 s on 4 vCPUs (AMD EPYC).", "r²SCAN+rVV10 single point, 6 runs (9 atoms): from 5 s (144 k-points, light settings) to 21 s (144 k-points, spin-polarised, light settings) on 4 vCPUs, summing to 91 s.", "r²SCAN+rVV10 single point, 4 runs (spin-polarised, light settings): from 11 s (9 atoms, 144 k-points) to 24 s (18 atoms, 72 k-points) on 16 vCPUs, summing to 73 s.", "r²SCAN+rVV10 relaxation (9 atoms, 196 k-points, 5 steps): 42 s on 4 vCPUs (Intel Xeon Platinum 8259CL).", "r²SCAN+rVV10 single point with band energies (9 atoms, 245 k-points, bands at 90 k-points): 26 s on 4 vCPUs (Intel Xeon 6975P-C).", "r²SCAN+rVV10 single point with density of states (9 atoms, 75 k-points, 600-point k-mesh for the density of states): 22 s on 4 vCPUs (Intel Xeon Platinum 8259CL).", "r²SCAN+rVV10+SOC single point with density of states (9 atoms, 75 k-points, 600-point k-mesh for the density of states): 9 s on 16 vCPUs (AMD EPYC).", "Together these used 35 vCPU-minutes."]}}